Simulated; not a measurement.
{"formula": "BaCuSn3", "space_group": "I4mm", "property": "optical response and colour of a metal", "method": {"name": "r²SCAN", "program": "dft", "known_error": "In our tests on 21 metals, its reflectance near 633 nm missed the measured one by 4 percentage points in the median, but by 19 to 28 in copper, TiN and AuAl₂, and in an earlier test by 38 in VN."}, "notes": ["The spectrum is that of independent particles, without local fields or spin–orbit coupling. The free electrons' damping isn't calculated, but taken as 0.1 eV. The transitions between bands are smeared by 0.1 eV, and their lifetimes, which would smooth peaks and dips, are left out.", "A reflectance is a flat surface's at normal incidence, and the colour is that of its mirror reflection in daylight. They and ε are means over polarisations. The film is free-standing and has that mean ε, and the sunlight is AM1.5G. The sphere is far smaller than the wavelength, and a value for a range is a mean over photon energy. The dip is the lowest clear local minimum from 390 to 750 nm, and its place is only rough.", "r²SCAN puts the filled d bands of Cu too high, so any transitions from them begin too low, in a true metal by some tenths of an eV.", "The lowest plasmon is taken as the first energy at which ε₁ rises through zero with an ε₂ under 2, or under 5 if that zero is sharp. The strongest peak of energy loss can lie far higher. Over 8 eV ε₁ often grazes zero, so the plasmon can be many eV wide, and another zero could have counted. Its energy hasn't been tested against measurement."], "values": {"unscreened_plasma_energy_of_free_electrons_eV": 4.71, "least_unscreened_plasma_energy_over_polarisations_eV": 2.14, "polarisation_of_plasmon_and_onset": "across c", "lowest_plasmon_eV": 11.66, "interband_onset_eV": null, "reflectance_percent": {"450 nm": 56, "550 nm": 58, "633 nm": 60, "650 nm": 61}, "permittivity_at_633_nm": {"ε1": -2.7, "ε2": 23}, "dip_in_reflectance": {"wavelength_nm": 460, "reflectance_percent": 56}, "interband_ε2": {"0.5 eV": 42, "0.75 eV": 52, "1 eV": 27, "1.25 eV": 23, "1.5 eV": 26, "2 eV": 22, "3 eV": 17, "5 eV": 5.9}, "plasmonic_quality_−ε1/ε2_at_633_nm": 0.12, "colour_CIELAB": {"L*": 81, "a*": 1, "b*": 1, "C*": 2}, "sunlight_absorbed_by_an_opaque_piece_percent": 38, "daylight_through_a_10_nm_film_percent": 21, "width_of_hyperbolic_range_eV": 0.0, "absorption_of_a_small_sphere_in_water_um2_per_um3": {"400 to 700 nm": 13, "700 to 1350 nm": 4.1}, "mean_interband_ε2_from_800_to_2500_nm": 34}, "structure": {"cell": {"a": 4.943, "c": 11.015}, "sites": [["Ba", "2a", 0, 0, 0], ["Cu", "2a", 0, 0, 0.3511], ["Sn", "2a", 0, 0, 0.5904], ["Sn", "4b", 0, 0.5, 0.2518]], "relaxed_in": "r²SCAN", "starting_structure": "a calculated one from the Open Quantum Materials Database"}, "ground_state": {"method": "r²SCAN", "program": "dft", "energy_above_hull_meV_per_atom": 0, "magnetic_order": "none"}, "notes_on_the_results": {"notes": ["The free electrons' plasma energy is 4.71 eV (5.6 across c and 2.1 along c). The plasmon is given for light polarised across c, where the crystal conducts best. With the transitions between bands, the lowest plasmon lies at 11.66 eV, where that polarisation's ε₁ rises through zero and ε₂, with the free electrons' part, is 0.46.", "Up to 8 eV, the mean ε₂ of the transitions between bands has a local peak of 52 at 0.7 eV. For light polarised across c, the ε₂ of the transitions between bands is already over 1 at 0.3 eV, the lowest energy that is looked at, so no onset is given. A clear window, in which it stays under 1 just above the plasmon, is looked for only where the plasmon lies under 5 eV.", "At 633 nm, by axis, ε is −8.2 + 20i across c and 8.3 + 28i along c. Depending on the polarisation, it reflects 63% across c and 55% along c, a contrast of 8 points.", "The absorption of a small sphere of it in water has no strong, clear peak between 0.5 and 5 eV, but rises to 91 μm² per μm³ by 5 eV. The sphere's plasmon needs ε₁ near −3.5 and a small ε₂.", "From 0.33 eV to 2.68 eV, ε₁ is negative for one polarisation and positive for another. But to count as hyperbolic it has to be larger in size than ε₂ in both, and no such range is 0.05 eV wide. Within that stretch it comes nearest at 0.96 eV, where ε is −36 + 42i across c and 18 + 12i along c."]}, "run_times": {"this_property": ["r²SCAN single point with independent-particle optics (5 atoms, 512 k-points, 43 empty bands): 6.1 min on 4 vCPUs (AMD EPYC)."]}}